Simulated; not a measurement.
{"formula": "HSO3F", "space_group": "P2_12_12_1", "property": "piezoelectric response", "method": {"name": "r²SCAN+rVV10, from the Berry phases and stresses of strained cells, the Born charges and the vibrations at Γ, at 0 K, with the response to a field in r²SCAN", "program": "dft", "known_error": "In our tests of r²SCAN on three crystals like wurtzite, d₃₃ was 2 to 20% from the measured one, and a soft crystal's coefficients, or those whose electrons' and atoms' parts largely cancel, can be much further off."}, "notes": ["The H nuclei's zero-point motion is left out, and can change the response greatly where a hydrogen bond is short or a group of atoms turns easily.", "The coefficients are the independent ones of one domain, in Voigt's notation, with x along a and y in the plane of a and b. e is for a held strain, and d for a free crystal. Both change sign in the inverted crystal.", "The remaining notes are on the crystal's structure and ground state.", "In a crystal of molecules, the gap in r²SCAN+rVV10 was typically 35 to 45% narrower than by G₀W₀ in our tests."], "caution": "Some of these results are doubtful; see the notes after them.", "structure": {"cell": {"a": 4.711, "b": 6.502, "c": 9.27}, "sites": [["H", "4a", 0.2068, 0.0633, 0.2979], ["S", "4a", 0.1614, 0.026, 0.5894], ["O", "4a", 0.2102, 0.9408, 0.4494], ["O", "4a", 0.2192, 0.1263, 0.1989], ["O", "4a", 0.2306, 0.2334, 0.6208], ["F", "4a", 0.1624, 0.5028, 0.8823]], "relaxed_in": "r²SCAN+rVV10", "starting_structure": "a measured one from the Crystallography Open Database"}, "values": {"largest_longitudinal_e_C_per_m2": 0.0, "largest_longitudinal_d_pC_per_N": 0.2, "largest_shear_d_pC_per_N": 1.6, "size_of_hydrostatic_d_pC_per_N": 0.0, "largest_longitudinal_g_mV_m_per_N": 6.0, "largest_thickness_coupling_k2_percent": 0.0, "largest_shear_thickness_coupling_k2_percent": 0.0, "largest_clamped_film_e31f_C_per_m2": 0.01, "largest_harvesting_figure_GPa": 0.01, "e_C_per_m2": {"e14": 0.01, "e25": -0.01, "e36": 0.0}, "d_pC_per_N": null, "elastic_constants_GPa": {"C11": 24.6, "C12": 5.9, "C13": 4.6, "C22": 16.7, "C23": 9.2, "C33": 59.6, "C44": 12.6, "C55": 7.7, "C66": 7.3}}, "ground_state": {"method": "r²SCAN+rVV10", "program": "dft", "energy_above_hull_meV_per_atom": 0, "magnetic_order": "none"}, "notes_on_the_results": {"notes": ["Strain coefficients, for a free crystal, as calculated but too unsure to count: d₁₄ = 1.0, d₂₅ = −1.6 and d₃₆ = −0.2 pC/N.", "The longitudinal e is largest in size along (x, y, z) = (0.58, 0.58, 0.58), at 0.00 C/m². Of that, +0.02 comes from the electrons with the atoms held, and −0.02 from the atoms' shifts.", "A plate's most nearly longitudinal thickness vibration has a coupling k² of under 0.1%, however the plate is cut. A shear thickness vibration's k² is under 0.1% in any cut.", "In a film that its substrate holds in the plane, the transverse coefficient e₃₁,f, which is the charge on its faces for a stretch in the plane, is up to 0.01 C/m² in size, with the film's normal along b. The harvesting figure e₃₁,f²/ε is under 0.1 GPa.", "The strain coefficients d are too unsure to count one by one, since together they would change by more than a quarter with C₁₁, C₂₂, … C₆₆ each 1 GPa stiffer and the vibrations stiffer by their likely error. Most of that change comes from the vibrations, the lowest of which is at 52 cm⁻¹. The largest longitudinal d is less sensitive, and is 0.2 pC/N in size, with the field along (x, y, z) = (0.58, 0.58, 0.58). A plate's largest voltage coefficient g is less sensitive, and is 6.0 mV m/N in size, with the field along (x, y, z) = (0.61, 0.61, 0.50). The largest shear coefficient is less sensitive, and is 1.6 pC/N in size, with the field along b. The crystal isn't polar, so an equal pressure on all sides gives no polarisation.", "No total e here reaches 0.1 C/m², and two programs' values can differ by 0.02 C/m², so e and the figures that follow from it are rough.", "The remaining notes are on the crystal's structure and ground state.", "Its volume ends 7% smaller than in the measured structure from which it began. The calculation leaves out thermal and zero-point expansion."]}, "run_times": {"this_property": ["r²SCAN+rVV10 finite-difference Γ-point phonons with their ground state (24 atoms, 36 k-points): 3.9 min on 16 vCPUs (Intel Xeon).", "r²SCAN DFPT permittivity and Born charges with their ground state (24 atoms, 36 k-points, further k-points of its own for the field's response): 19 s on 16 vCPUs (Intel Xeon).", "r²SCAN+rVV10 single point with Berry-phase polarisation (24 atoms, 72 k-points): 21 s on 4 vCPUs (Intel Xeon).", "r²SCAN+rVV10 single point with Berry-phase polarisation, 6 runs (24 atoms, 72 k-points): 5 to 14 s each on 16 vCPUs, summing to 61 s.", "Together these used 85 vCPU-minutes."]}}